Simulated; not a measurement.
{"title": "the first reaction of Cl• near the C–Si back bond of (*Si)₂CCl₂, on Si(100)-(2×1), with one Cl on each dimer atom (after 1 Cl₂)", "sort": "an etchant's first reaction at a bond", "process": "chemical etching, by neutral molecules or atoms in a vacuum, with no ions, light or solvent", "equation": "the surface + Cl(g) → Cl (on its neighbour Si48), with the surface's Si48–Si56 parted", "notation": "A star marks an atom that is bound to the rest of the solid, a dot a dangling bond, and (g) one molecule or atom in the gas.", "surface": "Si(100)-(2×1), with one Cl on each dimer atom. C took the place of the reacting Si atom. The surface had already been through (*Si)₂(*SiCl)CCl + Cl₂(g) → (*Si)₂CCl₂ + *SiCl₂. Each earlier step gave the lowest such product that a search found, whatever its barrier.", "molecules": ["Cl, chlorine atom"], "method": {"slab": "The slab was cut from the bulk crystal, with 7 atomic layers and an H-capped back. The lowest 2 layers and their H are held. For this record DFT relaxed all but the 32 held atoms of the slab's 82 (Si₅₅CH₁₆Cl₁₀), in a periodic cell of 10.87 by 10.87 Å at 90° (1.18 nm²) that is 27.5 Å high.", "dft": "Plane-wave PAW DFT, with a cutoff of 510 eV (around which the plane waves fade out), a 2×2 mesh of k-points shifted from Γ by 0.5 and 0.5 of a step, Gaussian smearing of 0.01 eV and a dipole correction. Each gas is one molecule in a box, at the same cutoff. Structures were converged on r²SCAN+rVV10's own forces, to 0.03 eV/Å unless a doubt says otherwise, by our optimiser, in which a learned potential only chooses the next point. Each energy is then a single point with a search for lower electronic states, magnetic ones included. The values in HSE06-D3(BJ), rev-vdW-DF2 and RPBE are such single points on r²SCAN+rVV10's structures, and not those methods' own minima or saddles. RPBE has no dispersion term, so can put a state that dispersion binds, as it does a large adsorbed molecule, far too high.", "search": "Paths were searched with the potential PET-MAD (PET-MAD-S 1.6, learned from r²SCAN without spin), with D3(BJ) added. From 3 choices of reacting atoms it relaxed 97 poses with the bonds half made, tried to climb from 15 of them to saddles, and drove the bonds from 10 other starts, and found 8 paths, repeats included. The choices were of these sorts: at the reacting atom; at its neighbour. 4 of the lowest paths were then tried in DFT. The record gives one that runs downhill from the gas if there is one, and otherwise the lowest, preferring those without side reactions. Each saddle has a negative curvature in DFT, and was followed down on both sides. A lower path, or another reaction altogether, may exist. Any barrier between the gas and the path's start wasn't searched for in DFT. Beside those counts, a second search from 27 new starts, with another learned potential, offered DFT two further paths. Paths that begin after some other reaction were refused. That was so for 5 of the first search's tries, so another reaction may come first.", "zero_point_terms": "They are harmonic, from the vibrations of 7 atoms at and around the reacting bonds, with all the others held.", "warnings": "The optimiser's points go through the program's interface for dynamics, which can warn of a trajectory's energy whenever the search jumps to an unrelated structure. A real change of electronic state at a given structure shows against its single point, and is then listed as a doubt."}, "known_errors": ["For five abstractions of H from silanes and germane by H or Br atoms in the gas, whose measured activation energies are 0.03 to 0.22 eV, r²SCAN+rVV10 and HSE06-D3(BJ) gave no barrier, and CCSD(T) on r²SCAN+rVV10's paths was 67% too low, so all missed our mark. The highest step of one atom's removal didn't predict the measured activation energies of eight whole etches of Si and SiO₂, and missed our mark. Three of those, all by halogens or their atoms, had a stage for which no path to a stable product was found, and the other five were off by 0.8 eV on average (about 80%).", "In a random 44 steps with a whole barrier, a harder search from another seed moved that by a mean 0.04 eV (3%), and lowered no highest saddle by over 0.05 eV, but in two it found only a barrier 0.3 or 0.5 eV (5 or 48%) higher. Of eight with a partial or stray path, it lowered one by 1.05 eV (75% of those barriers' mean). Of 11 with no barrier, it gave a saddle in one. ", "Energies are electronic ones, extrapolated to no smearing, with no zero-point, thermal or entropy terms and no spin–orbit coupling. They hold for this slab and coverage, and the slab's size wasn't varied for this case.", "A surface that earlier steps prepared may not be in its lowest form. ", "Only this bond was searched, so the etchant may react more easily at another. "], "doubts": ["Semilocal DFT spreads an unpaired electron too widely, which usually lowers a radical's barriers, and can remove them.", "Spin–orbit coupling is left out. It lowers a free halogen atom more than a bound one, so energies from the gas are too low, slightly for Cl and most for I.", "Some of these results are doubtful; see the notes after them."], "reacting_bonds": {"mechanism_searched": "A search for the cleavage of just this bond found no path from the whole etchant and surface. So this one asked only for the radical's binding to either of its atoms, and the equation tells what followed.", "how_the_search_began": "at its neighbour", "bonds_to_form": ["Si48–Cl83"]}, "outcome": "Two saddles were found on the path. The etchant first binds elsewhere (Si45–Cl83), so the path includes its moves there and back.", "values": [{"quantity": "barrier, from where the etchant first binds", "definition": "The energy of saddle 2 less that of intermediate 1. It's the path's largest rise from a minimum to a later saddle. Each method takes its own largest such value, among the sound states that it calculated, so in rev-vdW-DF2 and RPBE it's from the adsorbed complex to saddle 1.", "eV": {"r²SCAN+rVV10": 0.18, "HSE06-D3(BJ)": 0.33, "rev-vdW-DF2": 0.1, "RPBE": 0.28}, "agreement": "The slab's 3 methods with dispersion span 0.23 eV, or 128% of r²SCAN+rVV10's value.", "zero_point_term_to_add_eV": {"r²SCAN+rVV10": -0.03}}, {"quantity": "saddle's energy from the gas", "definition": "The energy of saddle 1 less that of the reactants apart. It's negative where the saddle lies below the gas's level.", "eV": {"r²SCAN+rVV10": -0.24, "HSE06-D3(BJ)": -0.14, "rev-vdW-DF2": -0.36, "RPBE": 0.16}, "agreement": "The slab's 3 methods with dispersion agree on the sign, and span 0.22 eV, or 92% of r²SCAN+rVV10's value. RPBE, without dispersion, has the opposite sign to r²SCAN+rVV10.", "zero_point_term_to_add_eV": {"r²SCAN+rVV10": 0.01}}, {"quantity": "reverse barrier, for a part of the step", "definition": "The energy of saddle 1 less that of the path's end. It's the largest such rise on the way back from the path's end.", "eV": {"r²SCAN+rVV10": 1.4, "HSE06-D3(BJ)": 1.45, "rev-vdW-DF2": 1.23, "RPBE": 0.98}, "agreement": "The slab's 3 methods with dispersion span 0.22 eV, or 16% of r²SCAN+rVV10's value.", "zero_point_term_to_add_eV": {"r²SCAN+rVV10": -0.03}}, {"quantity": "largest rise", "definition": "Each method's own largest rise from one state to a later one, between the reactants and the products, among the states that it calculated. In r²SCAN+rVV10 it's from intermediate 1 to saddle 2.", "eV": {"r²SCAN+rVV10": 0.18, "HSE06-D3(BJ)": 0.33, "rev-vdW-DF2": 0.1, "RPBE": 0.28}, "agreement": "The slab's 3 methods with dispersion span 0.23 eV, or 128% of r²SCAN+rVV10's value.", "zero_point_term_to_add_eV": {"r²SCAN+rVV10": -0.03}}, {"quantity": "adsorption energy", "definition": "The energy of the adsorbed complex less that of the reactants apart. It's negative where the gas binds, before it reacts. Only places near the reacting sites were searched.", "eV": {"r²SCAN+rVV10": -0.35, "HSE06-D3(BJ)": -0.29, "rev-vdW-DF2": -0.47, "RPBE": -0.12}, "agreement": "The slab's 3 methods with dispersion agree on the sign, and span 0.18 eV, or 51% of r²SCAN+rVV10's value. RPBE, without dispersion, has the same sign as r²SCAN+rVV10.", "zero_point_term_to_add_eV": {"r²SCAN+rVV10": 0.01}}, {"quantity": "reaction energy", "definition": "The energy of the path's end less that of the reactants apart. It's negative where the step releases energy. The product is the minimum in which this path ends, and may not be the lowest.", "eV": {"r²SCAN+rVV10": -1.65, "HSE06-D3(BJ)": -1.59, "rev-vdW-DF2": -1.59, "RPBE": -0.82}, "agreement": "The slab's 3 methods with dispersion agree on the sign, and span 0.06 eV, or 4% of r²SCAN+rVV10's value. RPBE, without dispersion, has the same sign as r²SCAN+rVV10.", "zero_point_term_to_add_eV": {"r²SCAN+rVV10": 0.04}}], "notes": ["HSE06-D3(BJ)'s values are less sure, since the program warned of intermediate 1 (dispersion reference change).", "RPBE's values are less sure, since the program warned of intermediate 1 (changed spin)."], "states": {"about": "All of these are r²SCAN+rVV10's, unless a key names another method. An atom's number is its place in the cell, and a bonded neighbour is any atom within about 1.3 times the sum of the covalent radii, which at a saddle can be a mere contact. Energies count from the surface before the step, with any arriving gas far away. An imaginary wavenumber is from DFT's curvature along a direction that the optimiser's model gave, so its size is a lower limit. Bader's charges are left out where their basins were doubtful, and on a slab with covalent bonds between like atoms, where their signs can mislead. Löwdin's are on another scale, and are too positive by the electrons that their orbitals miss, as their mean shows. Atoms' moments are Hirshfeld's. A slab's gap and edges are those of the whole thin slab at its k-points, surface states and underside included, so they aren't the material's own. Those points omit Γ, so they can overstate even the slab's gap, and serve only to compare states. The dipole is the whole cell's, and is positive where its positive end is on top.", "in_order": [{"state": "the surface before the step", "is": "a minimum", "bonded_neighbours_Å": {"Si48": "C49 1.97, Si36 2.35, Si33 2.36, Si56 2.42"}, "loewdin_charges_e": {"Si48": 0.3, "mean of all atoms": 0.04}, "gap_eV": {"r²SCAN+rVV10": 1.51, "HSE06-D3(BJ)": 1.97}, "band_edges_from_the_vacuum_eV": {"r²SCAN+rVV10": {"highest_filled": -6.21, "lowest_empty": -4.7}, "HSE06-D3(BJ)": {"highest_filled": -6.54, "lowest_empty": -4.57}}, "dipole_e_Å": -0.63}, {"state": "the arriving gas", "is": "an atom of Cl", "bonded_neighbours_Å": {"Cl83": "none"}, "loewdin_charges_e": {"Cl83": 0.01, "mean of all atoms": 0.01}, "moments_muB": {"molecule": 1.0, "Cl83": 1.0}}, {"state": "the adsorbed complex", "is": "a minimum off the path, the lowest that was found with the gas whole, which may lie at another site", "energy_eV": -0.35, "lengths_Å": {"Cl83–Cl74": 2.77, "Cl83–Cl81": 3.56}, "bonded_neighbours_Å": {"Cl74": "Si50 2.08", "Cl81": "C49 1.80", "Cl83": "none"}, "loewdin_charges_e": {"Cl74": -0.08, "Cl81": 0.08, "Cl83": -0.19, "mean of all atoms": 0.04}, "moments_muB": {"cell": 1.0, "Cl83": 0.76, "Cl74": 0.16}, "gap_eV": {"r²SCAN+rVV10": 0.3, "HSE06-D3(BJ)": 0.9}, "dipole_e_Å": -0.88}, {"state": "the path's start", "is": "a minimum", "energy_eV": -0.31, "lengths_Å": {"Si48–Cl83": 5.13}}, {"state": "saddle 1", "is": "a saddle", "energy_eV": -0.24, "lengths_Å": {"Si48–Cl83": 4.16}, "imaginary_wavenumber_per_cm": 39, "bonded_neighbours_Å": {"Si48": "C49 1.98, Si33 2.37, Si36 2.37, Si56 2.46", "Cl83": "none"}, "loewdin_charges_e": {"Si48": 0.29, "Cl83": -0.22, "mean of all atoms": 0.04}, "moments_muB": {"cell": 1.0, "Cl83": 0.71, "Cl73": 0.17}, "gap_eV": {"r²SCAN+rVV10": 0.26, "HSE06-D3(BJ)": 0.85}, "dipole_e_Å": -0.82}, {"state": "intermediate 1", "is": "a minimum", "energy_eV": -1.31, "lengths_Å": {"Si48–Cl83": 3.11}, "bonded_neighbours_Å": {"Si48": "C49 1.99, Si36 2.38, Si33 2.38, Si56 2.45", "Cl83": "Si45 2.18"}, "loewdin_charges_e": {"Si48": 0.32, "Cl83": -0.23, "mean of all atoms": 0.04}, "moments_muB": {"cell": -1.0, "Si38": -0.29, "Si45": -0.11}, "gap_eV": {"r²SCAN+rVV10": 0.4, "HSE06-D3(BJ)": 0.73}, "dipole_e_Å": -0.7, "other_bonds_since_the_reactants": "Si45–Cl83 formed"}, {"state": "intermediate 2", "is": "a minimum", "energy_eV": -1.3, "lengths_Å": {"Si48–Cl83": 3.08}, "other_bonds_since_the_reactants": "Si45–Cl83 formed"}, {"state": "saddle 2", "is": "a saddle", "energy_eV": -1.13, "lengths_Å": {"Si48–Cl83": 2.53}, "imaginary_wavenumber_per_cm": 150, "bonded_neighbours_Å": {"Si48": "C49 2.00, Si33 2.39, Si56 2.47, Si36 2.51, Cl83 2.53", "Cl83": "Si45 2.49, Si48 2.53"}, "loewdin_charges_e": {"Si48": 0.4, "Cl83": -0.25, "mean of all atoms": 0.04}, "gap_eV": {"r²SCAN+rVV10": 0.0, "HSE06-D3(BJ)": 0.0}, "dipole_e_Å": -0.75, "other_bonds_since_the_reactants": "Si45–Cl83 formed"}, {"state": "the path's end", "is": "a minimum", "energy_eV": -1.65, "lengths_Å": {"Si48–Cl83": 2.11}, "bonded_neighbours_Å": {"Si48": "C49 1.93, Cl83 2.11, Si33 2.33, Si36 2.39", "Cl83": "Si48 2.11"}, "loewdin_charges_e": {"Si48": 0.6, "Cl83": -0.15, "mean of all atoms": 0.04}, "moments_muB": {"cell": 1.0, "Si56": 0.33}, "gap_eV": {"r²SCAN+rVV10": 0.5, "HSE06-D3(BJ)": 0.76}, "dipole_e_Å": -0.63, "other_bonds_since_the_reactants": "Si48–Si56 parted"}]}, "structures": {"about": "Positions in Å of the reacting groups and the atoms that hold them, with the vacuum along +z. The minima and saddles are r²SCAN+rVV10's. The slab is periodic in its plane, so two bonded atoms may be printed a cell apart.", "the path's start": "Si33 -0.03 5.45 12.43; Si36 2.86 2.73 12.34; Si45 -1.43 6.86 13.74; Si48 1.52 4.16 13.64; C49 2.71 5.44 14.54; Si56 0.60 2.33 14.93; Cl83 2.12 5.99 18.40", "saddle 1": "Si33 -0.02 5.44 12.46; Si36 2.84 2.75 12.38; Si45 -1.43 6.87 13.75; Si48 1.51 4.17 13.75; C49 2.74 5.49 14.56; Si56 0.59 2.25 14.97; Cl83 1.01 5.27 17.72", "saddle 2": "Si33 -0.03 5.47 12.37; Si36 2.81 2.79 12.43; Si45 -1.40 6.74 13.91; Si48 1.37 4.25 13.88; C49 2.72 5.54 14.61; Si56 0.63 2.17 15.00; Cl83 -0.45 5.03 15.45", "the path's end": "Si33 -0.02 5.53 12.34; Si36 2.78 2.74 12.48; Si45 -1.43 6.85 13.71; Si48 1.58 4.45 13.64; C49 2.83 5.65 14.49; Si56 0.27 1.20 15.42; Cl83 0.46 3.93 15.34"}, "notes_on_the_results": {"doubts": ["The layer is crowded, with a Cl of the reacting atom 2.80 Å from another atom's, and the energies include that strain or its relief.", "By the path's end, Si48–Si56 parted too. The search didn't ask for that, and the energies include it.", "A lower electronic state turned up at the path's end, and was relaxed there. The path itself was followed in a higher one.", "Another proposed path, which might be lower, came to nothing in DFT. The etchant had already reacted where the path began.", "In saddle 2 the total moment doesn't fit the number of electrons, since levels are partly filled over the k-points. That is no true spin state of one reacting site.", "At saddle 1 none of the step's own bonds is clearly forming or breaking: each is either well beyond a bond's length or little changed by the unstable mode, in which Cl83 moves most. So it's either a very loose saddle or that of another motion on the way, such as a group's turning. Values that rest on it are this path's, and a better path may lie lower.", "The single point of intermediate 2 has a force of 0.27 eV/Å, where the run that made its structure had 0.02.", "The program warned of the electronic state or energy of intermediate 2 (changed spin)."]}, "run_times": ["r²SCAN+rVV10 relaxation, with the learned potential PET-MAD choosing the steps, 11 runs (80 to 83 atoms): 34 to 1,546 s each on 16 vCPUs (AMD EPYC, Intel Xeon).", "r²SCAN+rVV10 single point, with a search for lower electronic states, 17 runs (80 to 83 atoms): 71 to 417 s each on 16 vCPUs (AMD EPYC, AMD EPYC 9755, Intel Xeon, Intel Xeon 6975P-C).", "search for the lowest product with the learned potential PET-MAD and D3(BJ), 2 runs (82 to 83 atoms): 176 to 321 s each on 16 vCPUs (AMD EPYC).", "r²SCAN+rVV10 relaxation of a molecule in the DFT code, with the learned potential PET-MAD choosing the steps, 2 runs (1 to 2 atoms): 10 to 75 s each on 8 vCPUs (AMD EPYC).", "r²SCAN+rVV10 single point of a molecule in the DFT code, with a search for lower electronic states, 2 runs (1 to 2 atoms): 13 to 127 s each on 8 vCPUs (AMD EPYC).", "relaxations with the learned potential PET-MAD and D3(BJ) (82 atoms): 145 s on 8 vCPUs (AMD EPYC).", "search for the step's paths with the learned potential PET-MAD and D3(BJ), 2 runs (83 atoms): 1,460 to 4,827 s each on 16 vCPUs (AMD EPYC, Intel Xeon).", "starts for a second search with the learned potential PET-MAD and D3(BJ), 2 runs (83 atoms): 226 to 389 s each on 8 vCPUs (AMD EPYC).", "searches for saddles and their ends with a learned potential, and not DFT, 2 runs (83 atoms): 159 to 211 s each on one shared H100.", "rev-vdW-DF2 single point of a molecule in the DFT code, with a search for lower electronic states (1 atoms): 102 s on 8 vCPUs (AMD EPYC).", "RPBE single point of a molecule in the DFT code, with a search for lower electronic states (1 atoms): 35 s on 8 vCPUs (AMD EPYC).", "HSE06-D3(BJ) single point of a molecule in the DFT code, with a search for lower electronic states (1 atoms): 33 s on 8 vCPUs (AMD EPYC).", "rev-vdW-DF2 single point, with a search for lower electronic states, 3 runs (82 to 83 atoms): 56 to 165 s each on 16 vCPUs (AMD EPYC, Intel Xeon).", "RPBE single point, with a search for lower electronic states, 3 runs (82 to 83 atoms): 45 to 151 s each on 16 vCPUs (Intel Xeon).", "HSE06-D3(BJ) single point, with a search for lower electronic states, 3 runs (82 to 83 atoms): 14 s each on one H100.", "r²SCAN+rVV10 force constants by finite differences in the DFT code, 8 runs (82 to 83 atoms): 456 to 1,574 s each on 16 vCPUs (AMD EPYC 9755, Intel Xeon 6975P-C, Intel Xeon Platinum 8375C).", "r²SCAN+rVV10 force constants by finite differences in the DFT code (1 atoms): 80 s on 8 vCPUs (AMD EPYC).", "single points on a second search's paths with the learned potential PET-MAD and D3(BJ) (83 atoms): 73 s on 4 vCPUs (AMD EPYC).", "r²SCAN+rVV10 search for saddles and their ends in the DFT code, with the learned potential PET-MAD choosing the steps (83 atoms): 6,340 s on 16 vCPUs (AMD EPYC).", "rev-vdW-DF2 single points on 5 structures in the DFT code, with a search for lower electronic states (83 atoms): 786 s on 16 vCPUs (Intel Xeon).", "RPBE single points on 5 structures in the DFT code, with a search for lower electronic states (83 atoms): 327 s on 16 vCPUs (AMD EPYC).", "HSE06-D3(BJ) single points on 5 structures in the DFT code, with a search for lower electronic states (83 atoms): 77 s on one H100.", "search for open lines to the bond with the learned potential PET-MAD and D3(BJ) (83 atoms): 285 s on 16 vCPUs (AMD EPYC).", "search for an intact product with the learned potential PET-MAD and D3(BJ) (83 atoms): 329 s on 16 vCPUs (AMD EPYC)."]}